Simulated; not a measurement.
{"formula": "TiAs2O7", "space_group": "C2/c", "property": "point defect", "of": {"defect": "V on Ti's site"}, "method": {"name": "HSE06 supercell at one k-point, with the atoms held where r²SCAN left them after a search in PBEsol, and corrected for its size", "program": "VASP 6.6.1, with our DFT code for the band gap and the permittivities, and pydefect 0.10.1 for the correction", "known_error": "Twelve levels of V to Ni in five semiconductors, none an oxide or halide, lay 0.2 eV too near the valence band on average and up to 0.75."}, "notes": ["Charges from +1 to −3 were calculated, in a supercell of 80 atoms whose images lie 10.3 Å apart. There, at one mean-value k-point, away from Γ, VASP relaxed 25 defect structures with PBEsol, and then, with r²SCAN, the best at each charge that the defect held. A relaxation stops, often at its first step in the second functional, once it is predicted to gain under 4 meV more in the first or 8 meV in the second, and that gain is counted. One that runs out of steps may have up to 50 meV left. The size correction (after Kumagai and Oba) uses a static permittivity of 14 to 21 by axis.", "VASP then ran HSE06 on five of the defect's structures and on the perfect cell, with the atoms held. Those are the states that were stable in r²SCAN or might become so, with any other spin that lay lowest in PBEsol but that neither of the two could hold, and the hybrid hasn't tested any other charge. The valence-band top is the perfect cell's highest level, moved by r²SCAN's step from its k-point to the true top, and the gap of 4.6 eV is HSE06's by our DFT code.", "Where V has a partly filled d or f shell, its levels are less sure, since its structures and spins come from semilocal functionals, and a hybrid too can misplace such a shell.", "Only the nearest neighbours are listed, so longer bonds may be left out.", "In such a compound of Ti, HSE06's gap may be too wide as well as too narrow, and the levels' depths err with it.", "The remaining notes are on the crystal's structure and ground state.", "In a wide-gap oxide of Ti, V, Nb, Ta, Mo or W, the gap in r²SCAN is typically 0 to 15% below the measured edge of absorption, by our tests."], "caution": "Some of these results are doubtful; see the notes after them.", "values": {"host_band_gap_eV": 4.58, "stable_charges": [1, 0, -1], "transition_levels": [{"charges": "+1/0", "above_valence_band_eV": 1.6, "below_conduction_band_eV": 2.98}, {"charges": "0/-1", "above_valence_band_eV": 2.98, "below_conduction_band_eV": 1.6}]}, "structure": {"cell": {"a": 6.903, "b": 7.973, "c": 9.459, "beta": 103.96}, "sites": [["Ti", "4a", 0, 0, 0], ["As", "8f", 0.1945, 0.3664, 0.1988], ["O", "4e", 0, 0.4716, 0.25], ["O", "8f", 0.1059, 0.1817, 0.13], ["O", "8f", 0.1296, 0.1607, 0.6466], ["O", "8f", 0.2408, 0.0086, 0.9228]], "relaxed_in": "r²SCAN", "starting_structure": "a measured one from the Crystallography Open Database"}, "ground_state": {"method": "r²SCAN", "program": "our DFT code", "energy_above_hull_meV_per_atom": 0, "magnetic_order": "none"}, "notes_on_the_results": {"notes": ["As the Fermi level rises through the gap, the defect's charge goes from +1 to 0, then −1. (+1/0) lies 1.60 eV above the valence-band top and 2.98 eV below the conduction-band bottom. (0/−1) lies 2.98 eV above the valence-band top and 1.60 eV below the conduction-band bottom.", "Counting from the valence-band top, the study from r²SCAN's energies, in the same gap, has (+1/0) at 2.24 eV; (0/−1) at 3.30 eV; (−1/−3) at 4.48 eV.", "At a charge of +1, it has 6 O at 1.85 to 1.91 Å, where Ti had 6 O at 1.93 to 1.97 Å. At a charge of 0, with one unpaired electron and 90% of the atoms' spin on one V, it has 6 O at 1.93 Å, where Ti had 6 O at 1.93 to 1.97 Å. At a charge of −1, with two unpaired electrons and 94% of the atoms' spin on one V, it has 6 O at 1.95 to 2.00 Å, where Ti had 6 O at 1.93 to 1.97 Å.", "Another form of this crystal is 5 meV per atom lower, so this one may be unstable to a distortion that this supercell can't hold."]}, "run_times": {"this_property": ["Our DFT code, r²SCAN single point (20 atoms, 45 k-points): 10 s on 4 vCPUs (AMD EPYC).", "Our DFT code, HSE06 single point with band energies (20 atoms, 30 k-points, bands at 3 k-points): 74 s on 16 vCPUs (AMD EPYC).", "Our DFT code, r²SCAN single point with band energies (20 atoms, 75 k-points, bands at 4 k-points): 29 s on 4 vCPUs (AMD EPYC).", "Our DFT code, r²SCAN DFPT Γ-point phonons, permittivity and Born charges with their ground state (20 atoms, 45 k-points, further k-points of its own for the field's response): 58 s on 16 vCPUs (AMD EPYC).", "pydefect, finite-size charge corrections, 29 runs: 2 to 5 s each on 4 vCPUs (AMD EPYC), summing to 83 s.", "Its runs, timed or not, include those on the perfect crystal, and the semilocal search for the defect's structures."]}}